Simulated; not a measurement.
{"formula": "NaSi2BO6", "space_group": "C2/c", "property": "effective masses", "method": {"name": "r²SCAN without spin–orbit coupling or phonons, as the bare bands' conductivity masses, averaged over each edge's carriers at 300 K", "program": "The DFT code and BoltzTraP2 26.3.1", "known_error": "In our tests against HSE06 with spin–orbit coupling, r²SCAN's mean masses were 8% off for the electrons of 12 semiconductors and 13% off for the holes of nine, which were mostly too light."}, "notes": ["A carrier's mass is the harmonic mean over directions.", "The distance to the next band is the least at one k-point, among the states within 0.1 eV of the edge.", "Coordinates of k are in the reciprocal axes of the conventional cell.", "The remaining notes are on the crystal's structure and ground state.", "The gap in r²SCAN is typically 20 to 30% too narrow, by our tests."], "structure": {"cell": {"a": 9.687, "b": 9.811, "c": 5.401, "beta": 119.75}, "sites": [["Na", "4e", 0, 0.1261, 0.25], ["Si", "8f", 0.1952, 0.4148, 0.0894], ["B", "4e", 0, 0.8007, 0.25], ["O", "8f", 0.0873, 0.2791, 0.0127], ["O", "8f", 0.1142, 0.1107, 0.7202], ["O", "8f", 0.1577, 0.4919, 0.7969]], "relaxed_in": "r²SCAN", "starting_structure": "a calculated one from the Alexandria database"}, "values": {"electron_mass_mₑ": 0.54, "electron_masses_by_direction_mₑ": {"at 12° from c": 0.51, "along b": 0.54, "at 12° from the normal to the bc plane": 0.58}, "electron_density_of_states_mass_mₑ": 0.53, "effective_density_of_conduction_states_at_300_K_per_cm3": 9.8e+18, "conduction_bottom_at": "Γ", "distance_to_the_next_conduction_band_eV": 2.4, "hole_mass_mₑ": 3.0, "hole_masses_by_direction_mₑ": {"at 2° from the normal to the bc plane": 1.9, "along b": 3.5, "at 2° from c": 5.7}, "hole_density_of_states_mass_mₑ": 3.0, "effective_density_of_valence_states_at_300_K_per_cm3": 1.3e+20, "valence_top_at": "zone-boundary point k = (0, 1, 0)", "distance_to_the_next_valence_band_eV": 0.14}, "ground_state": {"method": "r²SCAN", "program": "dft", "energy_above_hull_meV_per_atom": 19, "magnetic_order": "none"}, "run_times": {"this_property": ["r²SCAN single point with band energies, 5 runs (20 atoms, 45 k-points): from 6 s (bands at 72 k-points) to 30 s (bands at 320 k-points) on 16 vCPUs (Intel Xeon), summing to 84 s.", "BoltzTraP2, band interpolation and Boltzmann transport (20 atoms, 3 bands, 583 irreducible k-points): 4 s on 4 vCPUs (AMD EPYC).", "Together these used 23 vCPU-minutes."]}}